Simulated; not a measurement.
{"formula": "TaNiP8", "space_group": "P-31c", "property": "surface energy and work function", "of": {"face": "(1 0 -1 0)", "termination": "TaP4, with 2 P at 0.31 Å beneath it as cut"}, "method": {"name": "r²SCAN on a slab", "program": "dft", "known_error": "In our r²SCAN tests, work functions were 0.2 eV too low on average and up to 0.7 (37 faces of 16 crystals), and five elements' mean surface energies within 21% of measurement; compounds' are untested."}, "notes": ["The surface stress is rough: in our test on one face of a metal, it went from 0.8 to 1.9 N/m with the mesh and the thickness.", "The cut breaks 7.2 P–P (2.25 Å) and 7.2 Ta–P (2.59 Å) bonds per nm², for the two new faces together.", "The slab is bare and stoichiometric. A learned potential (PET-OMat) chose its cut and starting positions, from which r²SCAN relaxed it. A reconstruction may have been missed, and no other thickness was tried.", "The values leave out spin–orbit coupling."], "structure": {"cell": {"a": 6.292, "c": 8.872}, "sites": [["Ta", "2c", "1/3", "2/3", 0.25], ["Ni", "2b", 0, 0, 0], ["P", "4f", "1/3", "2/3", 0.5396], ["P", "12i", 0.0483, 0.3198, 0.6521]], "relaxed_in": "r²SCAN", "starting_structure": "a guess, made by putting other elements into another crystal's structure, and relaxing or resizing it with learned potentials", "slab": {"atoms": 40, "thickness_A": 10.9, "surface_cell": {"a": 6.29, "b": 8.87, "gamma": 90.0}}}, "values": {"surface_energy_J_per_m2": 1.13, "work_function_eV": 4.96, "tensile_surface_stress_averaged_over_directions_N_per_m": 0.9, "outer_atoms_move_out_from_slab_middle_A": {"P": {"least": -0.11, "greatest": -0.01}, "Ta": -0.24}}, "ground_state": {"method": "r²SCAN", "program": "dft", "energy_above_hull_meV_per_atom": 36, "magnetic_order": "none"}, "run_times": {"this_property": ["The learned potential PET-OMat, first guess at the structure, which DFT may not use (20 atoms): 9 s on 4 vCPUs (AMD EPYC).", "The learned potential PET-OMat, screening and relaxations of candidate slabs, 4 runs: from 43 s (at most 112 atoms, 1 face) to 3.9 min (at most 112 atoms, 12 faces) on 16 vCPUs, summing to 7.4 min.", "r²SCAN relaxation in a fixed cell, 5 runs (cell with vacuum): from 19 s (40 atoms, 36 k-points, 5 steps) to 3.2 min (60 atoms, 24 k-points, 8 steps) on 16 vCPUs, summing to 7.2 min.", "r²SCAN single point, 9 runs: from 7 s (20 atoms, 648 k-points) to 5.3 min (80 atoms, 45 k-points, cell with vacuum) on 16 vCPUs, summing to 13 min.", "Together these used 7.3 vCPU-hours.", "These runs were for 5 cuts of its faces together."]}}